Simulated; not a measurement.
{"formula": "CaMg4Rh", "space_group": "Pmma", "property": "electric field gradients and quadrupole couplings", "method": {"name": "r²SCAN", "program": "dft", "known_error": "In our tests on 74 crystals, 83 quadrupole couplings of various elements lay typically 10% from the measured ones, and within 25% four times in five, though small ones can be far off."}, "notes": ["The gradients are for atoms at rest. Vzz is the tensor's principal value of largest size. A coupling is the size of eQVzz/h, for the isotope's tabulated quadrupole moment Q (Stone, IAEA, INDC(NDS)-0833, 2021). A site's number counts its element's sites in the structure's order."], "caution": "Some of these results are doubtful; see the notes after them.", "structure": {"cell": {"a": 8.676, "b": 4.233, "c": 7.518}, "sites": [["Ca", "2e", 0.25, 0, 0.4074], ["Mg", "2a", 0, 0, 0], ["Mg", "2f", 0.25, 0.5, 0.0379], ["Mg", "4j", 0.0707, 0.5, 0.7005], ["Rh", "2e", 0.25, 0, 0.8023]], "relaxed_in": "r²SCAN", "starting_structure": "a calculated one from the Alexandria database"}, "values": {"sites": {"Ca": {"Vzz_1e21_V_per_m2": 1.83, "asymmetry": 0.58, "isotope": "43Ca", "quadrupole_coupling_size_MHz": 1.8, "highest_NQR_line_MHz": 0.373}, "Mg1": {"Vzz_1e21_V_per_m2": -3.14, "asymmetry": 0.06, "Vzz_axis": "towards a neighbouring Rh", "isotope": "25Mg", "quadrupole_coupling_size_MHz": 15.1, "highest_NQR_line_MHz": 4.53}, "Mg2": {"Vzz_1e21_V_per_m2": 1.33, "asymmetry": 0.16, "Vzz_axis": "along a", "isotope": "25Mg", "quadrupole_coupling_size_MHz": 6.41, "highest_NQR_line_MHz": 1.91}, "Mg3": {"Vzz_1e21_V_per_m2": 1.14, "asymmetry": 0.24, "Vzz_axis": "at 88° to its shortest bond (to Rh)", "isotope": "25Mg", "quadrupole_coupling_size_MHz": 5.48, "highest_NQR_line_MHz": 1.63}, "Rh": {"Vzz_1e21_V_per_m2": -2.88, "asymmetry": 0.13}}}, "ground_state": {"method": "r²SCAN", "program": "dft", "energy_above_hull_meV_per_atom": 16, "magnetic_order": "none"}, "notes_on_the_results": {"notes": ["At Ca and Rh, a coarser mesh of k-points may change the gradient by up to a quarter, or by 0.04 × 10²¹ V/m² where it is small."]}, "run_times": {"this_property": ["r²SCAN single point with electric field gradients, 2 runs (12 atoms): 8 s (320 k-points) and 13 s (660 k-points) on 16 vCPUs (AMD EPYC)."]}}